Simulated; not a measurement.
{"material": "amorphous SiO₂/largely crystalline HfO₂ with an oxide layer of 75% Ca and 25% Sn", "family": "dipole layers between amorphous silica and largely crystalline hafnia", "design": {"dopant": "Sn", "codopant": "Ca", "share": 75}, "added_cations_1e14_per_cm2": {"Ca": 5.44, "Sn": 1.81}, "method": "Learned potentials made this structure. NEP89 quenched the two films, and PET-MAD relaxed them, and then, with every mass set to 25 u, melted the middle of the stack at 5000 K, held it at 3200 K for 4.5 ps, cooled it to 1400 K in 9 ps and then to 100 K, and relaxed it. r²SCAN at 500 eV (PAW, Γ point, dipole correction) then relaxed it for up to 12 steps, towards 0.12 eV/Å. Atoms tagged 0 stayed where the potentials put them, and those tagged 2 moved as one body. The undoped stacks' and crystalline oxides' values were calculated beforehand in the DFT code, with the same PAW files. A threshold shift is the vacuum step of a blank, which is the same stack with a layer of HfO₂, less this stack's.", "check_against_measurements": "This method missed its check: for six elements, differences between mean shifts were 0.32 V off, where 0.25 was allowed and predicting no change gives 0.44. That supports a large change's direction, and not its size. The other quantities are unchecked. No measured shift was compared for Ca. No measured shift was compared for Sn.", "limits": "There is no silicon channel, gate metal or fixed charge, and the layer was put at the interface by hand. The potentials have no explicit long-range electrostatics. PET-MAD's energies favour large dipoles more than r²SCAN's do, so it probably exaggerates differences between layers. The slab's free faces can set its gap. The melt's height is fixed by an assumed volume for each oxide, which the added thickness mostly repeats.", "note": "This is one small glass. Its step scatters from glass to glass by 0.6 to 1.2 V, depending on the layer, so only the mean of many is a prediction. A state's shares are as the DFT code divides it among the atoms, and another division would give other shares.", "zero_of_the_shifts": "The blank only adds HfO₂ to HfO₂, which should shift nothing, yet its vacuum step lies 0.26 ± 0.05 V from that of the stack with no layer, for an unknown cause. So the zero of these shifts is unsure by about that much, and those from the blank were mostly more negative than the measured ones.", "threshold_shift_of_all_cells_V": {"mean": -0.666, "standard_error": 0.08, "cells": 123, "mean_from_the_stack_with_no_layer": -0.394}, "r2SCAN": {"vacuum_step_hafnia_less_silica_eV": 0.06, "slab_gap_eV": 2.986, "highest_filled_state_shares": {"O": 0.95, "Si": 0.0, "Hf": 0.05, "Ca": 0.0, "Sn": 0.0}, "lowest_empty_state_shares": {"O": 0.59, "Si": 0.05, "Hf": 0.03, "Ca": 0.02, "Sn": 0.31}, "threshold_shift_V": -1.585, "largest_force_left_eV_per_angstrom": 0.08, "dopants": {"Ca": {"effective_coordination_number": 4.52, "oxygen_bond_angstrom": 2.341, "share_of_its_oxygens_on_Si": 0.3, "share_of_its_oxygens_on_Hf": 0.75}, "Sn": {"effective_coordination_number": 4.89, "oxygen_bond_angstrom": 2.018, "share_of_its_oxygens_on_Si": 0.3, "share_of_its_oxygens_on_Hf": 0.7}}, "Si_O_Si_bridges": 44, "oxygens_on_one_Si": 8, "O_O_bonds": 0}, "structure_from_the_learned_potentials": {"cell_angstrom": [10.5, 10.5, 29.0], "elements": "O Si Si O O O Si O O O O Si O Si Si O Si Si O O O Si Si O O O O O O O O O Si O O O Si Si O O O Si O O O O Si O Si O Si O O O O Si O O Si Si O O Si Si O O Si O Si O O O Hf O O Hf O O Hf O O O Hf Hf Hf O O Hf O O Hf O O Hf O O O Hf O O O O O O Hf Hf O O O O O O O O O O O Hf Hf O O O O O O Hf Hf O O Hf O O Hf Hf Hf O O O O Hf O Hf Hf Hf O Ca O O O O O O Ca Sn O Ca O Sn Ca O Ca Ca", "tags": "110111100111101011111011101101111001010000000011000001100111110010010000122122112221122122111222111111122111211212221221112122122211222221111221111111111111111111", "positions_angstrom": [[1.598, 2.517, 9.6], [1.544, 7.844, 9.481], [0.545, 3.571, 8.96], [0.826, 2.376, 12.113], [0.124, 4.499, 10.202], [8.778, 2.789, 12.742], [4.879, 2.317, 11.87], [4.433, 6.752, 5.373], [5.133, 9.379, 5.869], [9.57, 9.419, 10.75], [4.825, 5.465, 9.61], [10.49, 5.806, 11.142], [9.836, 0.346, 12.911], [8.955, 9.348, 7.01], [4.358, 10.292, 13.811], [5.259, 4.156, 5.429], [0.721, 7.032, 13.697], [9.588, 9.3, 12.388], [2.123, 6.927, 14.475], [5.391, 1.75, 10.421], [9.069, 5.57, 11.907], [8.358, 6.497, 8.263], [3.335, 9.766, 11.171], [5.817, 3.414, 12.601], [3.386, 3.075, 11.683], [4.256, 7.725, 7.811], [8.471, 6.673, 9.845], [1.012, 5.904, 12.444], [6.817, 6.023, 8.187], [4.796, 1.132, 12.973], [0.353, 8.432, 12.946], [5.706, 9.46, 14.172], [5.732, 0.327, 9.633], [9.848, 2.943, 7.986], [9.446, 10.3, 8.224], [3.543, 9.366, 12.724], [4.066, 5.213, 5.807], [2.082, 2.202, 11.107], [5.896, 3.523, 7.84], [5.955, 1.586, 5.914], [10.474, 4.151, 5.696], [6.244, 3.152, 6.294], [1.408, 8.662, 8.047], [2.59, 8.597, 5.806], [10.284, 9.016, 6.084], [8.441, 7.936, 7.584], [7.713, 5.802, 11.013], [9.421, 1.446, 10.502], [6.064, 0.06, 6.528], [7.864, 3.404, 6.107], [1.165, 8.214, 6.514], [2.559, 4.74, 5.36], [1.379, 4.453, 7.863], [7.306, 0.0, 9.831], [2.669, 0.724, 11.095], [1.242, 4.994, 6.311], [0.971, 6.608, 6.342], [2.508, 6.55, 9.368], [9.805, 1.751, 12.08], [8.936, 0.049, 9.772], [4.758, 9.75, 10.381], [7.115, 4.472, 10.201], [9.262, 3.897, 6.771], [3.867, 6.323, 8.6], [2.252, 8.807, 10.529], [5.434, 0.229, 8.027], [4.122, 8.143, 6.212], [0.31, 7.12, 10.223], [6.134, 4.733, 8.901], [9.126, 5.378, 7.413], [7.634, 10.082, 6.37], [3.843, 5.244, 7.406], [0.656, 7.777, 18.473], [5.569, 7.599, 21.824], [5.568, 10.322, 21.63], [6.634, 7.716, 13.624], [9.068, 7.599, 21.822], [7.32, 5.113, 23.585], [0.115, 2.532, 18.152], [7.447, 0.767, 20.037], [9.071, 10.322, 21.631], [0.318, 2.672, 23.635], [9.068, 3.82, 23.212], [9.169, 5.261, 19.338], [10.266, 0.256, 16.261], [3.818, 5.113, 23.585], [9.067, 2.348, 21.822], [5.159, 5.764, 15.834], [3.818, 7.921, 23.637], [7.318, 2.671, 23.64], [9.112, 10.208, 19.496], [9.194, 0.868, 17.808], [5.912, 4.935, 17.586], [9.07, 9.069, 23.214], [0.319, 7.921, 23.637], [0.319, 10.364, 23.588], [2.56, 8.866, 18.495], [2.175, 4.86, 19.387], [1.47, 0.806, 17.649], [8.837, 3.69, 17.934], [0.548, 8.712, 16.541], [5.832, 9.88, 18.27], [7.443, 1.866, 15.488], [0.318, 5.114, 23.585], [2.069, 3.819, 23.212], [6.991, 3.233, 17.141], [3.75, 0.91, 19.928], [7.316, 5.938, 19.902], [7.318, 10.362, 23.587], [0.242, 6.45, 19.997], [3.923, 6.208, 19.978], [9.07, 5.073, 21.628], [0.264, 3.955, 19.637], [2.069, 10.322, 21.63], [5.569, 5.073, 21.629], [5.569, 2.348, 21.825], [6.527, 3.041, 19.206], [5.569, 3.82, 23.212], [7.318, 6.484, 22.112], [3.609, 4.526, 15.396], [7.258, 7.212, 15.458], [4.532, 7.338, 16.761], [2.069, 2.348, 21.822], [8.989, 8.624, 18.262], [3.819, 2.672, 23.638], [3.818, 1.233, 22.113], [5.468, 4.714, 19.585], [7.319, 7.921, 23.639], [2.068, 5.073, 21.629], [2.069, 9.069, 23.213], [9.738, 6.293, 17.558], [3.782, 3.688, 19.384], [0.318, 6.483, 22.111], [5.57, 9.07, 23.214], [0.317, 1.233, 22.112], [2.068, 7.6, 21.821], [3.818, 10.363, 23.588], [5.031, 6.536, 13.979], [5.458, 1.831, 17.251], [1.978, 10.5, 19.46], [6.818, 4.382, 15.307], [7.318, 1.234, 22.114], [3.818, 6.484, 22.111], [5.631, 1.077, 19.188], [0.403, 9.212, 19.86], [4.696, 8.053, 18.849], [6.671, 6.564, 11.921], [8.227, 8.678, 12.893], [0.088, 2.152, 15.967], [10.075, 6.595, 14.76], [3.554, 0.139, 15.149], [1.971, 6.282, 17.962], [3.23, 2.257, 16.534], [7.262, 3.039, 13.941], [0.228, 1.215, 19.903], [6.593, 10.336, 16.197], [1.75, 3.615, 17.646], [9.07, 7.725, 16.226], [1.334, 5.236, 16.112], [8.728, 9.635, 15.596], [2.834, 8.554, 16.062], [3.393, 5.334, 13.193]]}, "structure_after_r2SCAN": {"cell_angstrom": [10.5, 10.5, 29.0], "elements": "O Si Si O O O Si O O O O Si O Si Si O Si Si O O O Si Si O O O O O O O O O Si O O O Si Si O O O Si O O O O Si O Si O Si O O O O Si O O Si Si O O Si Si O O Si O Si O O O Hf O O Hf O O Hf O O O Hf Hf Hf O O Hf O O Hf O O Hf O O O Hf O O O O O O Hf Hf O O O O O O O O O O O Hf Hf O O O O O O Hf Hf O O Hf O O Hf Hf Hf O O O O Hf O Hf Hf Hf O Ca O O O O O O Ca Sn O Ca O Sn Ca O Ca Ca", "tags": "110111100111101011111011101101111001010000000011000001100111110010010000122122112221122122111222111111122111211212221221112122122211222221111221111111111111111111", "positions_angstrom": [[1.617, 2.522, 9.562], [1.532, 7.819, 9.465], [0.545, 3.571, 8.96], [0.908, 2.26, 12.082], [0.079, 4.464, 10.192], [8.894, 2.79, 12.668], [4.904, 2.265, 11.814], [4.433, 6.752, 5.373], [5.133, 9.379, 5.869], [9.642, 9.39, 10.702], [4.828, 5.465, 9.603], [10.461, 5.786, 11.105], [9.826, 0.286, 12.873], [8.955, 9.348, 7.01], [4.37, 10.241, 13.749], [5.259, 4.156, 5.429], [0.721, 6.959, 13.632], [9.585, 9.24, 12.339], [2.125, 6.837, 14.388], [5.412, 1.685, 10.374], [9.048, 5.557, 11.886], [8.358, 6.497, 8.263], [3.365, 9.719, 11.108], [5.894, 3.344, 12.476], [3.426, 3.034, 11.604], [4.256, 7.725, 7.811], [8.464, 6.672, 9.839], [1.02, 5.866, 12.356], [6.817, 6.023, 8.187], [4.787, 1.102, 12.93], [0.344, 8.38, 12.92], [5.729, 9.417, 14.077], [5.762, 0.265, 9.624], [9.848, 2.943, 7.986], [9.446, 10.3, 8.224], [3.55, 9.331, 12.657], [4.066, 5.213, 5.807], [2.136, 2.149, 11.041], [5.896, 3.523, 7.84], [5.955, 1.586, 5.914], [10.474, 4.151, 5.696], [6.244, 3.152, 6.294], [1.408, 8.662, 8.047], [2.59, 8.597, 5.806], [10.284, 9.016, 6.084], [8.441, 7.936, 7.584], [7.704, 5.773, 10.982], [9.461, 1.415, 10.47], [6.064, 0.06, 6.528], [7.864, 3.404, 6.107], [1.165, 8.214, 6.514], [2.559, 4.74, 5.36], [1.379, 4.453, 7.863], [7.334, -0.056, 9.825], [2.741, 0.684, 10.944], [1.242, 4.994, 6.311], [0.971, 6.608, 6.342], [2.497, 6.525, 9.342], [9.872, 1.692, 12.044], [8.962, 0.02, 9.769], [4.801, 9.662, 10.344], [7.147, 4.438, 10.154], [9.262, 3.897, 6.771], [3.867, 6.323, 8.6], [2.26, 8.759, 10.512], [5.434, 0.229, 8.027], [4.122, 8.143, 6.212], [0.289, 7.082, 10.164], [6.134, 4.733, 8.901], [9.126, 5.378, 7.413], [7.634, 10.082, 6.37], [3.843, 5.244, 7.406], [0.71, 7.465, 18.263], [5.578, 7.248, 21.585], [5.576, 9.971, 21.391], [6.616, 7.655, 13.525], [9.077, 7.247, 21.583], [7.329, 4.761, 23.346], [0.111, 2.257, 17.925], [7.453, 0.491, 19.79], [9.08, 9.971, 21.392], [0.327, 2.321, 23.396], [9.077, 3.468, 22.973], [9.186, 4.962, 19.135], [10.347, 0.021, 16.006], [3.826, 4.762, 23.346], [9.075, 1.997, 21.583], [5.194, 5.631, 15.678], [3.826, 7.57, 23.398], [7.327, 2.32, 23.401], [9.1, 9.924, 19.253], [9.225, 0.574, 17.546], [5.937, 4.722, 17.383], [9.079, 8.718, 22.975], [0.328, 7.57, 23.398], [0.328, 10.012, 23.348], [2.601, 8.565, 18.338], [2.202, 4.552, 19.147], [1.499, 0.53, 17.412], [8.863, 3.436, 17.701], [0.569, 8.465, 16.395], [5.806, 9.684, 18.06], [7.472, 1.709, 15.282], [0.326, 4.762, 23.346], [2.078, 3.468, 22.973], [7.006, 3.037, 16.939], [3.746, 0.616, 19.695], [7.331, 5.662, 19.68], [7.327, 10.01, 23.348], [0.26, 6.14, 19.767], [3.928, 5.894, 19.739], [9.079, 4.721, 21.389], [0.282, 3.652, 19.414], [2.078, 9.97, 21.391], [5.578, 4.722, 21.39], [5.578, 1.997, 21.586], [6.578, 2.809, 18.995], [5.578, 3.468, 22.973], [7.327, 6.133, 21.872], [3.642, 4.418, 15.192], [7.244, 7.058, 15.307], [4.59, 7.16, 16.666], [2.078, 1.996, 21.583], [8.855, 8.354, 18.035], [3.827, 2.321, 23.399], [3.827, 0.881, 21.874], [5.48, 4.456, 19.355], [7.328, 7.569, 23.4], [2.076, 4.721, 21.39], [2.078, 8.717, 22.974], [9.772, 6.034, 17.356], [3.818, 3.38, 19.053], [0.326, 6.132, 21.872], [5.578, 8.718, 22.975], [0.326, 0.882, 21.873], [2.077, 7.248, 21.582], [3.827, 10.012, 23.349], [5.002, 6.509, 13.861], [5.508, 1.619, 17.043], [1.973, 10.214, 19.235], [6.873, 4.268, 15.141], [7.326, 0.882, 21.874], [3.827, 6.133, 21.872], [5.627, 0.872, 18.985], [0.386, 8.927, 19.585], [4.768, 7.845, 18.762], [6.604, 6.509, 11.825], [8.198, 8.598, 12.716], [0.113, 1.923, 15.735], [10.054, 6.433, 14.612], [3.525, 0.028, 15.065], [2.008, 5.988, 17.743], [3.281, 2.056, 16.406], [7.329, 2.944, 13.796], [0.227, 0.914, 19.664], [6.732, 10.164, 16.082], [1.734, 3.36, 17.41], [9.058, 7.518, 16.102], [1.305, 4.99, 15.909], [8.802, 9.394, 15.344], [2.907, 8.396, 15.981], [3.394, 5.297, 13.071]]}, "run_times": ["melt and quench of 2 cells with the learned potential PET-MAD, 64 runs (162 atoms): 1,901 to 6,134 s each on 4 vCPUs (AMD EPYC, Intel Xeon).", "r²SCAN relaxation, 128 runs (162 atoms): 123 to 1,045 s each on 16 vCPUs (AMD EPYC, Intel Xeon).", "HSE06 single point, 4 runs (162 atoms): 644 to 1,051 s each on 16 vCPUs (Intel Xeon)."]}